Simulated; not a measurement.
{"formula": "CeCu2Zn3", "space_group": "P6/mmm", "property": "plasma frequency and Fermi velocity", "method": {"name": "r²SCAN", "program": "The DFT code and BoltzTraP2 26.3.1", "known_error": "In our tests on 28 metals, its plasma frequencies missed the measured ones by 13% in the median and were mostly too high, most of all in the magnets Fe and FeSn, at 1.7 and 2.6 times the measured."}, "notes": ["BoltzTraP2 interpolated the bands from 1215 irreducible k-points. The sums over the Fermi surface are at 300 K, without spin–orbit coupling. The plasma frequency is Drude's, unscreened. All electrons are taken to have one mean free path λ, which isn't calculated. Correlations that make electrons heavier are left out.", "These are the figures of the magnetic order that is given, and can change much with that order.", "Where Ce's 4f states lie at the Fermi level, their correlation can make the real velocity and plasma frequency far lower.", "The remaining notes are on the crystal's structure and ground state.", "r²SCAN leaves the 4f electron of trivalent Ce at the Fermi level, which can make an insulator a metal. A partly filled 4f shell has several states in r²SCAN, and a calculation can end in one that is up to 0.1 eV per atom above the lowest.", "r²SCAN can give a metal moments that are too large, or that the real one lacks, and can choose the wrong order."], "structure": {"cell": {"a": 5.199, "c": 4.198}, "sites": [["Ce", "1a", 0, 0, 0], ["Cu", "2c", "1/3", "2/3", 0], ["Zn", "3g", 0.5, 0, 0.5]], "relaxed_in": "r²SCAN", "starting_structure": "a measured one from the Crystallography Open Database"}, "values": {"plasma_frequency_eV": 4.21, "rms_fermi_velocity_1e5_m_per_s": 4.3, "resistivity_times_mean_free_path_1e-16_ohm_m2": 13.2, "lowest_plasma_frequency_eV": 4.05, "highest_plasma_frequency_eV": 4.53, "resistivity_times_mean_free_path_along_best_axis_1e-16_ohm_m2": 12.2, "resistivity_times_mean_free_path_along_worst_axis_1e-16_ohm_m2": 13.8}, "ground_state": {"method": "r²SCAN", "program": "dft", "energy_above_hull_meV_per_atom": 0, "magnetic_order": "antiferromagnetic"}, "notes_on_the_results": {"notes": ["The plasma frequency is 4.05 eV in the ab plane and 4.53 along c, with a root mean square of 4.21. On their own k-mesh, these sums have 0.60 states per eV and atom at the Fermi level.", "The resistivity times λ is 13.8 × 10⁻¹⁶ Ω m² in the ab plane and 12.2 along c, with a harmonic mean of 13.2."]}, "run_times": {"this_property": ["r²SCAN single point with band energies, 21 runs (12 atoms, 448 k-points, spin-polarised): from 57 s (bands at 80 k-points) to 4.3 min (bands at 476 k-points) on 16 vCPUs (AMD EPYC), summing to 45 min.", "BoltzTraP2, band interpolation and Boltzmann transport, 4 runs (12 atoms, 18 bands): from 6 s (80 irreducible k-points) to 14 s (1,215 irreducible k-points) on 4 vCPUs (AMD EPYC), summing to 33 s.", "Together these used 12 vCPU-hours."]}}